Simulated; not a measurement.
{"formula": "Cs2NaHoCl6", "space_group": "Fm-3m", "property": "Seebeck coefficient against doping and temperature", "of": {"carriers": "holes"}, "method": {"name": "Boltzmann equation at a constant relaxation time, on r²SCAN's bands with spin–orbit coupling and without rVV10", "program": "VASP 6.6.1 and BoltzTraP2 26.3.1", "known_error": "In our only tests with gaps over 1 eV in r²SCAN, on three oxides and TiCoSb, whose gaps reach 2.2 eV, it fell short of all 14 measured coefficients, typically by a third."}, "notes": ["The bands are VASP's, with its own PAW files, since our DFT code can't give spin–orbit coupling with the PAW files that we made to hold 4f in the core. So their gap without the coupling can differ from the ground state's.", "BoltzTraP2 interpolated the bands from 29 k-points that symmetry leaves distinct, and misses further points near the edges by about 1 meV.", "Each mass is that of one parabolic band with as many holes and the same conductivity or Seebeck coefficient.", "While one sign of carrier conducts, the coefficient depends on how the relaxation time changes with energy, and not on its length. The second set of values has scattering in proportion to the density of states, which in doped crystals missed measurements by more, nearly always falling short, and sometimes had the wrong sign.", "Doping only moves the Fermi level in the static crystal's bands, which is crude at 10²¹ per cm³. Phonon drag and polarons are left out, and whether the crystal can be so doped or so heated isn't calculated.", "The remaining notes are on the crystal's structure and ground state.", "Ho is calculated as trivalent, with its 4f electrons held in the core, so their moment and levels are left out. Its PAW file is pslibrary's, regenerated with an added f projector that was set by agreement with VASP.", "The gap in r²SCAN+rVV10 is usually too narrow, but the 4f levels that are left out, above all Pr's and Tb's, can really lie inside a wide gap, and make the real one narrower still."], "caution": "Some of these results are doubtful; see the notes after them.", "structure": {"cell": {"a": 10.611}, "sites": [["Cs", "8c", 0.25, 0.25, 0.25], ["Na", "4a", 0, 0, 0], ["Ho", "4b", 0.5, 0.5, 0.5], ["Cl", "24e", 0.2548, 0, 0]], "relaxed_in": "r²SCAN+rVV10", "starting_structure": "a calculated one from the Materials Project"}, "values": {"net_doping_per_cm3": [1e+18, 1e+19, 1e+20, 1e+21], "seebeck_coefficient_microvolt_per_K": {"300 K": [736, 538, 341, 150], "600 K": [795, 597, 398, 200], "900 K": [832, 633, 435, 237]}, "seebeck_coefficient_with_scattering_by_density_of_states_microvolt_per_K": {"300 K": [680, 483, 292, 129], "600 K": [763, 564, 367, 172], "900 K": [799, 601, 402, 204]}, "conductivity_over_relaxation_time_1e18_per_ohm_m_s": {"300 K": [0.011, 0.11, 1.1, 11], "600 K": [0.0097, 0.097, 0.97, 9.2], "900 K": [0.0078, 0.078, 0.78, 7.4]}, "fermi_level_below_the_valence_band_top_eV": {"300 K": [-0.15, -0.09, -0.03, 0.04], "600 K": [-0.36, -0.24, -0.12, 0.01], "900 K": [-0.6, -0.42, -0.24, -0.05]}, "conductivity_mass_in_electron_masses": {"300 K": [2.5, 2.5, 2.5, 2.5], "600 K": [2.9, 2.9, 2.9, 3.1], "900 K": [3.6, 3.6, 3.6, 3.8]}, "seebeck_mass_in_electron_masses": {"300 K": [6.6, 6.6, 6.6, 6.1], "600 K": [5.2, 5.2, 5.1, 4.8], "900 K": [4.6, 4.6, 4.6, 4.4]}, "highest_power_factor_over_relaxation_time_1e10_W_per_m_K2_s": {"300 K": 25, "600 K": 37, "900 K": 42}, "doping_at_that_power_factor_per_cm3": {"300 K": 8e+20, "600 K": 1e+21, "900 K": 1e+21}, "seebeck_coefficient_at_that_power_factor_microvolt_per_K": {"300 K": 168, "600 K": 200, "900 K": 237}, "gap_of_these_bands_eV": 5.73}, "ground_state": {"method": "r²SCAN+rVV10", "program": "our DFT code", "energy_above_hull_meV_per_atom": 0, "magnetic_order_without_4f_moments": "none"}, "notes_on_the_results": {"notes": ["The bands have a gap of 5.73 eV, against a gap of 5.82 eV without spin–orbit coupling. The 4f electrons of Ho are held in the core. That leaves out their moments, which would scatter the carriers, and their levels, which may lie in the gap and trap them.", "Within 0.3 eV of their top, the valence bands have maxima at Γ (one valley, shared by 2 bands), at Γ (one valley, 0.06 eV lower) and at Γ (one valley, shared by 2 bands, 0.17 eV lower).", "The highest power factor is sought among the dopings of 10¹⁷ to 10²¹ per cm³ that give the coefficient the carriers' own sign, and leave the Fermi level within 0.5 eV of the gap. At 600 and 900 K it is still rising at one of those limits."]}, "run_times": {"this_property": ["VASP, r²SCAN single point, 2 runs (10 atoms): 66 s (16 k-points, light settings) and 2.0 min (4×4×4 k-mesh) on 4 vCPUs (AMD EPYC).", "VASP, r²SCAN single point with band energies (10 atoms, 3×3×3 k-mesh, bands at 22 k-points): 4.3 min on 16 vCPUs (AMD EPYC).", "VASP, r²SCAN+SOC single point with band energies, 2 runs (10 atoms, 3×3×3 k-mesh): 14 min (bands at 10 k-points) and 25 min (bands at 39 k-points) on 16 vCPUs (AMD EPYC).", "BoltzTraP2, band interpolation and Boltzmann transport (10 atoms, 14 bands, 29 irreducible k-points): 5 s on 4 vCPUs (AMD EPYC).", "BoltzTraP2, band interpolation and search for valleys (10 atoms, 14 bands, 29 irreducible k-points): 2 s on 4 vCPUs (AMD EPYC).", "Together these used 12 vCPU-hours."]}}